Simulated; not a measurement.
{"title": "InBr₃ leaving (*As)₂(*Br)₂InBr, on bare In₀.₅Ga₀.₅As(110) (after 3 Br₂)", "sort": "desorption of a product", "process": "chemical etching, by neutral molecules or atoms in a vacuum, with no ions, light or solvent", "equation": "(*As)₂(*Br)₂InBr → the surface without it + InBr₃(g)", "notation": "A star marks an atom that is bound to the rest of the solid, a dot a dangling bond, and (g) one molecule or atom in the gas.", "surface": "bare In₀.₅Ga₀.₅As(110). The surface had already been through *In + *As + Br₂(g) → *In–Br + *As–Br. Then came *InBr + *As + Br₂(g) → *InBr–Br + *As–Br. Then came *InBr₂ + *As + Br₂(g) → *InBr₂–Br + *As–Br. Each earlier step gave the lowest such product that a search found, whatever its barrier.", "series": [{"series": "A surface atom desorbs with its end groups (the earlier steps: 3 × Br₂ on one cation; what leaves with it: Br₃)", "what_changes": "the surface and its site", "here": "bare In₀.₅Ga₀.₅As(110); In"}, {"series": "A surface atom desorbs with its end groups (the surface: bare In₀.₅Ga₀.₅As(110); the earlier steps: 3 × X₂ on one In; what leaves with it: X₃; the atom: In)", "what_changes": "the halogen X", "here": "Br"}], "method": {"slab": "The slab was cut from the bulk crystal, with 5 atomic layers and a bare, relaxed back. The lowest 2 are held. For this record DFT relaxed all but the 24 held atoms of the slab's 66 (Ga₁₅In₁₅As₃₀Br₆), in a periodic cell of 10.16 by 14.35 Å at 90° (1.46 nm²) that is 25 Å high.", "dft": "Plane-wave PAW DFT, with a cutoff of 510 eV (around which the plane waves fade out), a 2×2 mesh of k-points shifted from Γ by 0.5 and 0.5 of a step, Gaussian smearing of 0.01 eV and a dipole correction. Each gas is one molecule in a box, at the same cutoff. Structures were converged on r²SCAN+rVV10's own forces, to 0.03 eV/Å unless a doubt says otherwise, by our optimiser, in which a learned potential only chooses the next point. Each energy is then a single point with a search for lower electronic states, magnetic ones included. The values in HSE06-D3(BJ), rev-vdW-DF2, RPBE and ωB97M-V are such single points on r²SCAN+rVV10's structures, and not those methods' own minima or saddles. RPBE has no dispersion term, so can put a state that dispersion binds, as it does a large adsorbed molecule, far too high.", "search": "Paths were searched with the potential PET-MAD (PET-MAD-S 1.6, learned from r²SCAN without spin), with D3(BJ) added. From 1 choice of reacting atoms it relaxed 97 poses with the bonds half made, tried to climb from 4 of them to saddles, and drove the bonds from 10 other starts, and found 3 paths, repeats included. 2 of the lowest paths were then tried in DFT. The record gives the lowest, preferring those without side reactions. Each saddle has a negative curvature in DFT, and was followed down on both sides. A lower path, or another reaction altogether, may exist. Beside those counts, a second search from 23 new starts, with another learned potential, offered DFT two further paths. The path that is given came from it. The lowest product was also sought by a second search, from new starts.", "zero_point_terms": "They are harmonic, from the vibrations of 20 atoms at and around the reacting bonds, with all the others held."}, "known_errors": ["This sort of step hasn't been checked against measurements. Where 17 saddles from the same search were set against experiments, mostly for small molecules on silicon and metals, r²SCAN+rVV10's energy from the gas was off by 0.38 eV on average (70% of their mean size), and too low in 16.", "In a random 44 steps with a whole barrier, a harder search from another seed moved that by a mean 0.04 eV (3%), and lowered no highest saddle by over 0.05 eV, but in two it found only a barrier 0.3 or 0.5 eV (5 or 48%) higher. Of eight with a partial or stray path, it lowered one by 1.05 eV (75% of those barriers' mean). Of 11 with no barrier, it gave a saddle in one. ", "Energies are electronic ones, extrapolated to no smearing, with no zero-point, thermal or entropy terms and no spin–orbit coupling. They hold for this slab and coverage, and the slab's size wasn't varied for this case.", "A surface that earlier steps prepared may not be in its lowest form. "], "doubts": ["The alloy is modelled as ordered, with alternate cube planes of In and Ga, so that the two alternate along the face's chains."], "reacting_bonds": {"mechanism_searched": "The reacting In atom and its Br₃ are drawn away from every atom that holds them. They may rest on others before they desorb.", "site_and_mechanism": "directly", "bonds_to_break": ["In52–As49", "In52–As60", "Br63–In53", "Br65–As37"]}, "outcome": "One saddle was found on the path. After that the atoms had to be dragged into the product's bonding, and fell out of it when they were let go, so the path's end is no minimum. The path's end lies 0.55 eV above the saddle, so the whole step needs more than its barrier. The step's largest rise is from the surface before the step to the products apart.", "values": [{"quantity": "barrier, for a part of the step", "definition": "The energy of the saddle less that of the surface before the step.", "eV": {"r²SCAN+rVV10": 0.7, "HSE06-D3(BJ)": 0.77, "rev-vdW-DF2": 0.63, "RPBE": 0.62, "ωB97M-V": 1.06}, "agreement": "The slab's 4 methods with dispersion span 0.43 eV, or 61% of r²SCAN+rVV10's value.", "zero_point_term_to_add_eV": {"r²SCAN+rVV10": -0.01}}, {"quantity": "largest rise", "definition": "Each method's own largest rise from one state to a later one, between the reactants and the products, among the states that it calculated. In r²SCAN+rVV10 it's from the surface before the step to the products apart.", "eV": {"r²SCAN+rVV10": 1.53, "HSE06-D3(BJ)": 1.88, "rev-vdW-DF2": 1.11, "RPBE": 0.62, "ωB97M-V": 1.46}, "agreement": "The slab's 4 methods with dispersion span 0.77 eV, or 50% of r²SCAN+rVV10's value.", "zero_point_term_to_add_eV": {"r²SCAN+rVV10": -0.03}}, {"quantity": "reaction energy", "definition": "The energy of the products apart less that of the surface before the step. It's negative where the step releases energy. The surface after is the lowest of 2 relaxed forms.", "eV": {"r²SCAN+rVV10": 1.53, "HSE06-D3(BJ)": 1.88, "rev-vdW-DF2": 1.11, "RPBE": -0.36, "ωB97M-V": 1.46}, "agreement": "The slab's 4 methods with dispersion agree on the sign, and span 0.77 eV, or 50% of r²SCAN+rVV10's value. RPBE, without dispersion, has the opposite sign to r²SCAN+rVV10.", "zero_point_term_to_add_eV": {"r²SCAN+rVV10": -0.03}}], "notes": ["Where two minima follow each other on the path, the saddle between them wasn't located. They can differ in conformation or in bonding.", "A separate search over sites and conformers found no product of this equation alone that lies more than 0.05 eV below this path's.", "No rate is given, since the barrier or the vibrations that were calculated don't support one."], "states": {"about": "All of these are r²SCAN+rVV10's, unless a key names another method. An atom's number is its place in the cell, and a bonded neighbour is any atom within about 1.3 times the sum of the covalent radii, which at a saddle can be a mere contact. Energies count from the surface before the step, with any arriving gas far away. An imaginary wavenumber is from DFT's curvature along a direction that the optimiser's model gave, so its size is a lower limit. A slab's gap and edges are those of the whole thin slab at its k-points, surface states and underside included, so they aren't the material's own. Those points omit Γ, so they can overstate even the slab's gap, and serve only to compare states. Where a molecule has no bound empty level, its LUMO is a state of its box. The dipole is the whole cell's, and is positive where its positive end is on top.", "in_order": [{"state": "the surface before the step", "is": "a minimum", "energy_eV": 0.0, "lengths_Å": {"In52–As49": 2.73, "In52–As60": 2.63, "Br63–In53": 2.71, "Br65–As37": 2.39}, "bonded_neighbours_Å": {"As37": "Br65 2.39, Ga43 2.47, Ga32 2.53, In40 2.69", "As49": "Br62 2.45, Ga44 2.49, Ga55 2.60, In52 2.73", "In52": "Br61 2.49, Br63 2.71, Br65 3.06, As60 2.63, As49 2.73", "In53": "As58 2.60, As50 2.62, As38 2.64, Br63 2.71", "As60": "Ga57 2.37, In52 2.63, In41 2.65", "Br63": "In52 2.71, In53 2.71", "Br65": "As37 2.39, In52 3.06"}, "bader_charges_e": {"As37": -0.25, "As49": -0.19, "In52": 1.12, "In53": 0.89, "As60": -0.51, "Br63": -0.55, "Br65": -0.39}, "gap_eV": {"r²SCAN+rVV10": 1.58, "HSE06-D3(BJ)": 1.96}, "band_edges_from_the_vacuum_eV": {"r²SCAN+rVV10": {"highest_filled": -6.3, "lowest_empty": -4.72}, "HSE06-D3(BJ)": {"highest_filled": -6.52, "lowest_empty": -4.56}}, "dipole_e_Å": -0.79}, {"state": "the path's start", "is": "a minimum", "energy_eV": 0.0, "lengths_Å": {"In52–As49": 2.73, "In52–As60": 2.63, "Br63–In53": 2.71, "Br65–As37": 2.39}}, {"state": "the saddle", "is": "a saddle", "energy_eV": 0.7, "lengths_Å": {"In52–As49": 2.62, "In52–As60": 3.31, "Br63–In53": 2.81, "Br65–As37": 2.74}, "imaginary_wavenumber_per_cm": 59, "bonded_neighbours_Å": {"As37": "Ga43 2.39, Ga32 2.44, In40 2.62, Br65 2.74", "As49": "Br62 2.42, Ga44 2.53, Ga55 2.59, In52 2.62", "In52": "Br61 2.45, Br63 2.61, Br65 2.76, As49 2.62", "In53": "As58 2.59, As50 2.60, As38 2.61, Br63 2.81", "As60": "Ga57 2.39, Br65 2.64, In41 2.71", "Br63": "In52 2.61, In53 2.81", "Br65": "As60 2.64, As37 2.74, In52 2.76"}, "bader_charges_e": {"As37": -0.6, "As49": -0.19, "In52": 1.24, "In53": 0.85, "As60": -0.25, "Br63": -0.53, "Br65": -0.38}, "gap_eV": {"r²SCAN+rVV10": 1.4, "HSE06-D3(BJ)": 1.71}, "dipole_e_Å": -0.51}, {"state": "intermediate 1", "is": "a minimum", "energy_eV": 0.15, "lengths_Å": {"In52–As49": 2.6, "In52–As60": 3.88, "Br63–In53": 2.85, "Br65–As37": 3.65}, "other_bonds_since_the_reactants": "In52–Br62 and As60–Br65 formed"}, {"state": "the path's end", "is": "no minimum, but the point to which the atoms were dragged", "energy_eV": 1.26, "lengths_Å": {"In52–As49": 3.42, "In52–As60": 4.04, "Br63–In53": 4.11, "Br65–As37": 3.8}, "other_bonds_since_the_reactants": "As60–Br65 formed"}, {"state": "the surface after the step", "is": "a minimum", "bonded_neighbours_Å": {"As37": "Ga43 2.44, Ga32 2.45, In40 2.65", "As49": "Br62 2.43, Ga55 2.46, Ga44 2.48", "In53": "As38 2.59, As58 2.60, As50 2.61", "As60": "Br64 2.41, Ga57 2.42, In41 2.69"}, "bader_charges_e": {"As37": -0.64, "As49": -0.07, "In53": 0.77, "As60": -0.02}, "gap_eV": {"r²SCAN+rVV10": 1.61, "HSE06-D3(BJ)": 1.98}, "band_edges_from_the_vacuum_eV": {"r²SCAN+rVV10": {"highest_filled": -5.63, "lowest_empty": -4.02}, "HSE06-D3(BJ)": {"highest_filled": -5.8, "lowest_empty": -3.82}}, "dipole_e_Å": -0.19, "other_bonds_since_the_reactants": "As60–Br64 formed, and Ga55–Br64 and Ga56–Br62 parted"}, {"state": "the leaving gas", "is": "a molecule of InBr₃", "bonded_neighbours_Å": {"In52": "Br61 2.44, Br65 2.44, Br63 2.44", "Br63": "In52 2.44", "Br65": "In52 2.44"}, "bader_charges_e": {"In52": 1.41, "Br63": -0.47, "Br65": -0.47}, "homo_lumo_gap_eV": {"r²SCAN+rVV10": 4.13, "HSE06-D3(BJ)": 4.93}}]}, "structures": {"about": "Positions in Å of the reacting groups and the atoms that hold them, with the vacuum along +z. The minima and saddles are r²SCAN+rVV10's. The slab is periodic in its plane, so two bonded atoms may be printed a cell apart.", "the path's start": "Ga32 10.23 14.30 10.48; As37 9.20 12.90 12.33; As38 12.74 17.90 12.52; In40 10.10 10.42 12.80; In41 13.65 15.45 12.73; Ga43 6.74 13.12 12.48; Ga44 10.30 17.91 12.47; As49 9.47 17.15 14.69; As50 12.74 21.66 14.83; In52 11.38 15.68 15.96; In53 13.71 19.24 14.57; Ga55 6.87 16.95 14.75; Ga57 13.54 12.19 14.22; As58 16.28 19.24 14.97; As60 13.51 14.37 15.15; Br61 10.30 14.84 18.04; Br62 9.68 19.26 15.92; Br63 12.96 17.75 16.71; Br64 16.68 15.92 16.79; Br65 9.36 13.92 14.49", "the saddle": "Ga32 10.17 14.20 10.54; As37 9.23 13.11 12.52; As38 12.70 17.84 12.51; In40 10.09 10.64 12.75; In41 13.67 15.38 12.73; Ga43 6.84 13.12 12.42; Ga44 10.27 17.93 12.43; As49 9.26 17.30 14.66; As50 12.74 21.69 14.82; In52 10.89 16.05 16.28; In53 13.65 19.28 14.47; Ga55 6.70 16.95 14.70; Ga57 13.87 12.13 14.24; As58 16.19 19.26 14.95; As60 13.47 14.28 15.20; Br61 10.40 14.96 18.42; Br62 9.52 19.34 15.94; Br63 12.91 17.67 16.65; Br64 16.47 15.97 16.78; Br65 10.96 13.98 14.46", "the surface after the step": "Ga32 10.12 14.18 10.57; As37 9.46 13.39 12.79; As38 12.60 17.83 12.47; In40 10.12 10.83 12.71; In41 13.47 15.35 12.59; Ga43 7.06 13.15 12.42; Ga44 10.13 17.75 12.50; As49 9.40 16.54 14.54; As50 12.80 21.67 14.80; In53 13.74 19.29 14.28; Ga55 7.01 16.97 14.15; Ga57 13.77 12.21 14.16; As58 6.07 19.02 15.00; As60 12.44 14.14 14.76; Br62 9.93 18.47 15.94; Br64 3.81 15.44 16.11"}, "run_times": ["search for the lowest product with the learned potential PET-MAD and D3(BJ), 4 runs (62 to 66 atoms): 88 to 145 s each on 16 vCPUs (AMD EPYC, Intel Xeon).", "r²SCAN+rVV10 relaxation, with the learned potential PET-MAD choosing the steps, 13 runs (60 to 66 atoms): 41 to 436 s each on 16 vCPUs (AMD EPYC, AMD EPYC 9755, Intel Xeon, Intel Xeon 6975P-C).", "r²SCAN+rVV10 single point, with a search for lower electronic states, 18 runs (60 to 66 atoms): 79 to 584 s each on 16 vCPUs (AMD EPYC, AMD EPYC 9755, Intel Xeon, Intel Xeon 6975P-C).", "r²SCAN+rVV10 relaxation of a molecule in the DFT code, with the learned potential PET-MAD choosing the steps, 3 runs (2 to 4 atoms): 9 to 27 s each on 8 vCPUs (AMD EPYC, AMD EPYC 9755).", "r²SCAN+rVV10 single point of a molecule in the DFT code, with a search for lower electronic states, 3 runs (2 to 4 atoms): 12 to 34 s each on 8 vCPUs (AMD EPYC, AMD EPYC 9755, Intel Xeon).", "relaxations with the learned potential PET-MAD and D3(BJ) (66 atoms): 50 s on 8 vCPUs (Intel Xeon).", "search for the step's paths with the learned potential PET-MAD and D3(BJ) (66 atoms): 2,471 s on 16 vCPUs (AMD EPYC).", "starts for a second search with the learned potential PET-MAD and D3(BJ) (66 atoms): 86 s on 8 vCPUs (Intel Xeon).", "searches for saddles and their ends with a learned potential, and not DFT (66 atoms): 53 s on one shared H100.", "single points on a second search's paths with the learned potential PET-MAD and D3(BJ) (66 atoms): 70 s on 4 vCPUs (Intel Xeon).", "r²SCAN+rVV10 search for saddles and their ends in the DFT code, with the learned potential PET-MAD choosing the steps (66 atoms): 7,324 s on 16 vCPUs (Intel Xeon 6975P-C).", "first guesses at the step's saddles with the learned potential PET-MAD and D3(BJ) (66 atoms): 113 s on 16 vCPUs (AMD EPYC).", "relaxations with a learned potential, and not DFT (62 atoms): 10 s on one shared H100.", "checks of the proposed structures with the learned potential PET-MAD and D3(BJ) (66 atoms): 21 s on 8 vCPUs (AMD EPYC).", "rev-vdW-DF2 single point of a molecule in the DFT code, with a search for lower electronic states (4 atoms): 16 s on 8 vCPUs (AMD EPYC).", "RPBE single point of a molecule in the DFT code, with a search for lower electronic states (4 atoms): 8 s on 8 vCPUs (AMD EPYC 9755).", "HSE06-D3(BJ) single point of a molecule in the DFT code, with a search for lower electronic states (4 atoms): 17 s on 8 vCPUs (AMD EPYC 9755).", "ωB97M-V single point of a molecule in the DFT code, with a search for lower electronic states (4 atoms): 40 s on 8 vCPUs (AMD EPYC).", "rev-vdW-DF2 single point, with a search for lower electronic states (66 atoms): 124 s on 16 vCPUs (Intel Xeon).", "RPBE single point, with a search for lower electronic states (66 atoms): 123 s on 16 vCPUs (AMD EPYC).", "HSE06-D3(BJ) single point, with a search for lower electronic states (66 atoms): 25 s on one H100.", "ωB97M-V single point, with a search for lower electronic states (66 atoms): 61 s on one H100.", "rev-vdW-DF2 single points on 2 structures in the DFT code, with a search for lower electronic states (66 atoms): 159 s on 16 vCPUs (AMD EPYC).", "RPBE single points on 2 structures in the DFT code, with a search for lower electronic states (66 atoms): 214 s on 16 vCPUs (AMD EPYC 9755).", "HSE06-D3(BJ) single points on 2 structures in the DFT code, with a search for lower electronic states (66 atoms): 48 s on one H100.", "ωB97M-V single points on 2 structures in the DFT code, with a search for lower electronic states (66 atoms): 129 s on one H100.", "r²SCAN+rVV10 force constants by finite differences in the DFT code, 3 runs (62 to 66 atoms): 2,589 to 3,432 s each on 16 vCPUs (AMD EPYC 9755, Intel Xeon 6975P-C).", "r²SCAN+rVV10 force constants by finite differences in the DFT code (4 atoms): 55 s on 8 vCPUs (AMD EPYC)."]}